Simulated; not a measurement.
{"formula": "ScRhAu2", "space_group": "P4/mmm", "property": "optical response and colour of a metal", "method": {"name": "r²SCAN", "program": "dft", "known_error": "In our tests on 21 metals, its reflectance near 633 nm missed the measured one by 4 percentage points in the median, but by 19 to 28 in copper, TiN and AuAl₂, and in an earlier test by 38 in VN."}, "notes": ["The spectrum is that of independent particles, without local fields or spin–orbit coupling. The free electrons' damping isn't calculated, but taken as 0.1 eV. The transitions between bands are smeared by 0.1 eV, and their lifetimes, which would smooth peaks and dips, are left out.", "A reflectance is a flat surface's at normal incidence, and the colour is that of its mirror reflection in daylight. They and ε are means over polarisations. The film is free-standing and has that mean ε, and the sunlight is AM1.5G. The sphere is far smaller than the wavelength, and a value for a range is a mean over photon energy. The dip is the lowest clear local minimum from 390 to 750 nm, and its place is only rough.", "r²SCAN puts the filled d bands of Au too high, so any transitions from them begin too low, in a true metal by some tenths of an eV.", "The lowest plasmon is taken as the first energy at which ε₁ rises through zero with an ε₂ under 2, or under 5 if that zero is sharp. The strongest peak of energy loss can lie far higher. Over 8 eV ε₁ often grazes zero, so the plasmon can be many eV wide, and another zero could have counted. Its energy hasn't been tested against measurement."], "structure": {"cell": {"a": 3.958, "c": 4.225}, "sites": [["Sc", "1a", 0, 0, 0], ["Rh", "1c", 0.5, 0.5, 0], ["Au", "2e", 0, 0.5, 0.5]], "relaxed_in": "r²SCAN", "starting_structure": "a calculated one from the Open Quantum Materials Database"}, "values": {"unscreened_plasma_energy_of_free_electrons_eV": 3.0, "least_unscreened_plasma_energy_over_polarisations_eV": 2.63, "polarisation_of_plasmon_and_onset": "across c", "lowest_plasmon_eV": 10.25, "interband_onset_eV": null, "reflectance_percent": {"450 nm": 63, "550 nm": 61, "633 nm": 63, "650 nm": 64}, "permittivity_at_633_nm": {"ε1": 1.1, "ε2": 40}, "dip_in_reflectance": {"wavelength_nm": 560, "reflectance_percent": 61}, "interband_ε2": {"0.5 eV": 3.3, "0.75 eV": 5.1, "1 eV": 14, "1.25 eV": 30, "1.5 eV": 50, "2 eV": 38, "3 eV": 21, "5 eV": 5.8}, "colour_CIELAB": {"L*": 83, "a*": 1, "b*": -1, "C*": 2}, "sunlight_absorbed_by_an_opaque_piece_percent": 40, "daylight_through_a_10_nm_film_percent": 12, "width_of_hyperbolic_range_eV": 0.0, "absorption_of_a_small_sphere_in_water_um2_per_um3": {"400 to 700 nm": 9.0, "700 to 1350 nm": 1.7}, "mean_interband_ε2_from_800_to_2500_nm": 20}, "ground_state": {"method": "r²SCAN", "program": "dft", "energy_above_hull_meV_per_atom": 0, "magnetic_order": "none"}, "notes_on_the_results": {"notes": ["The free electrons' plasma energy is 3.00 eV (3.2 across c and 2.6 along c). The plasmon is given for light polarised across c, where the crystal conducts best. That polarisation's ε₁ first rises through zero at 0.51 eV, but with an ε₂ of 11 that is too damped to count as a plasmon. The lowest zero that is sharp, or has little loss, is the plasmon at 10.25 eV.", "Up to 8 eV, the mean ε₂ of the transitions between bands has local peaks of 56 at 1.6 eV and 5.6 at 6.8 eV. For light polarised across c, the ε₂ of the transitions between bands is already over 1 at 0.3 eV, the lowest energy that is looked at, so no onset is given. A clear window, in which it stays under 1 just above the plasmon, is looked for only where the plasmon lies under 5 eV.", "At 633 nm, depending on the polarisation, it reflects 61% across c and 68% along c, a contrast of 6 points by the unrounded values.", "The absorption of a small sphere of it in water has no strong, clear peak between 0.5 and 5 eV, but rises to 80 μm² per μm³ by 5 eV. The sphere's plasmon needs ε₁ near −3.5 and a small ε₂.", "From 5.10 eV to 7.02 eV, ε₁ is negative for one polarisation and positive for another, and that is the widest of several such stretches. But to count as hyperbolic it has to be larger in size than ε₂ in both, and no such range is 0.05 eV wide. Within that stretch it comes nearest at 6.16 eV, where ε is −2.0 + 4.4i across c and 2.1 + 4.9i along c."]}, "run_times": {"this_property": ["r²SCAN single point with independent-particle optics (4 atoms, 864 k-points, 31 empty bands): 10 min on 4 vCPUs (AMD EPYC)."]}}